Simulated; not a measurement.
{"formula": "RbCdTiCl6", "space_group": "Cc", "property": "relaxed structure and formation energy", "method": {"name": "r²SCAN+U+rVV10 (U = 1.4 eV on Ti)", "program": "dft", "known_error": "On oxides and halides with a U in our tests, it missed measured formation enthalpies by 0.03 eV per atom and volumes by 2% on average. Its competing phases and elements may have used any of our builds. Put on one zero, their energies agreed within 0.13 meV per atom in nine of ten, but about one magnetic run in fifty ended in another state."}, "notes": ["A learned potential took the relaxation's first steps, and DFT finished it. No distortion of lower symmetry was looked for, except any that an order of spins or orbitals brings, so the crystal may be unstable against one.", "The hull is built from a list of measured and predicted phases of these elements, in the same method. Most of those were relaxed by a learned potential and then loosely by DFT, which in a few left the potential's cell as it was.", "The energies of the metals with a U, and of O₂, F₂ and Cl₂, each have a shift that is fitted to measured formation enthalpies.", "A label such as Cl1 counts that element's sites, in the structure's order.", "The formation energy is relative to bcc Rb, hcp Cd, Ti's fitted energy and Cl₂'s fitted energy.", "Our list of phases has no other structure of this formula, so none was compared.", "In our tests on five chlorides and bromides, the gap in r²SCAN with a U was up to 1.5 eV too narrow.", "r²SCAN+U+rVV10 can choose the wrong magnetic order, or give one to a crystal that really has none.", "A U can give moments to a compound with one d electron that really has none, as it does the metal SrVO₃, and VO₂, whose ions really pair.", "With a U, an order of the d orbitals can distort a crystal far more than it really does."], "caution": "Some of these results are doubtful; see the notes after them.", "values": {"formation_energy_eV_per_atom": -1.802, "energy_above_hull_meV_per_atom": 29, "band_gap_eV": 1.75, "gap_is_direct": true, "least_direct_gap_eV": 1.75, "density_g_per_cm3": 2.85, "volume_Å3_per_atom": 29.65, "magnetic_order": "ferromagnetic", "kind_of_order_is_decided_in_this_method": false, "net_moment_μB_per_formula_unit": 1.0, "dimensions_of_bonding": 3, "is_polar": false, "nearest_neighbours_Å": {"Ti–Cl": 2.43, "Cd–Cl": 2.6, "Rb–Cl": 3.23}, "neighbours": {"Rb": "6 Cl (4 at 3.23 and 2 at 3.24 Å) [RbCl₆ octahedron, angles 82 to 98°]", "Cd": "6 Cl at 2.60 to 2.65 Å [CdCl₆ octahedron, angles 77 to 100°]", "Ti": "6 Cl at 2.43 to 2.47 Å [TiCl₆ octahedron, angles 85 to 97°]", "Cl1, Cl2, Cl3, Cl4, Cl5 and Cl6": "1 Ti at 2.43 to 2.47 Å, 1 Cd at 2.60 to 2.65 Å (Ti–Cl–Cd 97 to 99°) and 1 Rb at 3.23 to 3.24 Å"}, "shortest_distances_of_other_pairs_Å": {"Cd–Ti": 3.8}, "lowest_mixture_of_other_formulas": [{"formula": "Rb3Ti2Cl9", "space_group": "Cmc2_1", "share_of_atoms": 0.389, "formation_energy_eV_per_atom": -2.116, "structure_is_by_analogy": true}, {"formula": "CdCl2", "space_group": "R-3m", "share_of_atoms": 0.333, "formation_energy_eV_per_atom": -1.354, "structure_is_from": "the Materials Project"}, {"formula": "RbTi2Cl7", "space_group": "P2_1/m", "share_of_atoms": 0.278, "formation_energy_eV_per_atom": -2.006, "structure_is_by_analogy": true}], "energy_above_that_mixture_meV_per_atom": 29}, "structure": {"cell": {"a": 6.592, "b": 11.523, "c": 14.053, "beta": 90.46}, "sites": [["Rb", "4a", 0, 0.0007, 0], ["Cd", "4a", 0.005, 0.337, 0.7498], ["Ti", "4a", 0.0004, 0.3333, 0.2501], ["Cl", "4a", 0.1237, 0.4889, 0.1458], ["Cl", "4a", 0.1706, 0.1899, 0.1497], ["Cl", "4a", 0.2012, 0.1813, 0.6488], ["Cl", "4a", 0.3022, 0.3184, 0.3501], ["Cl", "4a", 0.3282, 0.3072, 0.8543], ["Cl", "4a", 0.3723, 0.012, 0.8511]], "relaxed_in": "r²SCAN+U+rVV10 (U = 1.4 eV on Ti)", "before_relaxation": {"source": "a calculated one from the Alexandria database", "space_group": "P-31c", "cell": {"a": 6.757, "c": 14.339}, "sites": [["Rb", "2b", 0, 0, 0], ["Cd", "2c", "1/3", "2/3", 0.25], ["Ti", "2d", "2/3", "1/3", 0.25], ["Cl", "12i", 0.0257, 0.3909, 0.6504]]}}, "notes_on_the_results": {"notes": ["Another state ties with parallel spins, which are shown by convention.", "The lowest orders that were compared lie within 1 meV per magnetic atom of each other, so in this method the crystal would order only below about 10 K, if at all, unless other pairs of spins couple more strongly.", "The crystal's structure is within 0.1 Å of space group C2/c.", "The crystal's relaxation began in space group P-31c with 18 atoms in the primitive cell, and didn't keep that symmetry.", "Through its 6 Cl, Cd shares edges with 3 Ti. Through its 6 Cl, Ti shares edges with 3 Cd. That count leaves out Rb.", "The magnetic order is undecided, since the lowest states are too close to rank with confidence.", "The gap depends on the order: in r²SCAN+U+rVV10 and on the same k-points, another state, with opposed spins and no net moment, has a gap that is 0.12 eV wider.", "Occupations of the d shells' natural orbitals, out of 1 for each spin, with U = 1.4 eV on Ti: Ti, majority 0.99, 0.26, 0.23, 0.10 × 2 and minority 0.23, 0.22, 0.09 × 2, 0.06.", "The electrons with a U may settle in several states, and this is the lowest that a search found in this cell. The orbitals with a U have less symmetry than the starting structure, and the atoms were free to follow.", "The band gap is direct, at the zone-boundary point k = (0, 1, 0). Both edges of the gap belong to the majority spin. The conduction bands are as low at the zone-boundary point k = (0.5, 0.5, −0.5), to within 0.01 eV. Here k is in the reciprocal axes of the conventional cell."]}, "run_times": {"relaxation_and_ground_state": ["The learned potential PET-MAD, first guess at the structure, which DFT may not use (18 atoms): 13 s on 4 vCPUs (AMD EPYC).", "r²SCAN+U+rVV10 single point, 8 runs (18 atoms): from 24 s to 1.8 min (both of those: 32 k-points, spin-polarised) on 4 vCPUs (Intel Xeon), summing to 7.9 min.", "r²SCAN+U+rVV10 single point, 13 runs (spin-polarised): from 16 s (18 atoms, 24 k-points, light settings) to 9.4 min (72 atoms, 24 k-points) on 16 vCPUs, summing to 18 min.", "r²SCAN+U+rVV10 search for the lowest filling of the orbitals, 3 runs (18 atoms, 9 k-points, spin-polarised, light settings): 86 s to 24 min each on 4 vCPUs (Intel Xeon), summing to 44 min.", "r²SCAN+U+rVV10 relaxation, 6 runs (spin-polarised): from 60 s (18 atoms, 80 k-points, 2 steps) to 2.6 min (36 atoms, 48 k-points, 2 steps) on 16 vCPUs, summing to 8.9 min.", "r²SCAN+U+rVV10 single point with band energies, 2 runs (18 atoms, 96 k-points, spin-polarised): 65 s (bands at 27 k-points) and 2.1 min (bands at 67 k-points) on 16 vCPUs (Intel Xeon).", "Together these used 12 vCPU-hours."]}}